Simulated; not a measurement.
{"material": "amorphous Ge₃₄As₂₁Se₄₅", "family": "selector and phase-change alloys", "design": {"base": "Se", "second": "Ge", "second_percent": 34, "third": "As", "third_percent": 21, "fourth": null, "fourth_percent": 0}, "nominal_atomic_percent": {"As": 21.0, "Ge": 34.0, "Se": 45.0}, "method": "One cell of this glass, which learned potentials quenched from the melt and DFT then relaxed. One cell's values scatter about the glass's. The melts were cooled under a load, which was chosen to bring six trial glasses near their measured densities. So fast a quench leaves more disorder than a real glass has, and the composition may really crystallise or unmix. VASP then calculated the cells in r²SCAN+rVV10 at one k-point, without spin. A cell counts as relaxed if no force is over 0.15 eV/Å. A learned potential proposes how the ions follow a strain or a field, and directions in which it slides are pinned. That can leave one cell's modulus a fifth too high. The moduli are Voigt's averages, an upper bound. Neighbours are counted within 0.4 Å of the sum of their covalent radii but not across four-membered rings, and their means are over the atoms. The mean bond length averages each kind of bond's median. The formation energy is from the elements' crystals and molecules, whose runs had their own cutoff and k-meshes, with no correction. The electrons' responses are plain r²SCAN's. The spectrum is of independent electrons on a finer mesh, with the empty bands raised by HSE06's shift. Tauc's line is fitted where α is 100,000 to 400,000 per cm. The index is at 1550 nm, from that spectrum alone. The index leaves out the defects' absorption, below the Tauc gap or under 0.25 eV in r²SCAN. A nearly gapless cell's index can be a fifth from the others'.", "check_against_measurements": {"summary": "Against measurements on chalcogenide films and glasses, this method's mean error, and its root-mean-square error in a change, were: density 3% low and 4% (32 cases, and 1 with no value); Young's modulus 14% low and 20% (32 cases); index 7% high and 11% (18 cases); dielectric constant κ 4% high and 24% (8 cases, and 2 with no value); Tauc gap 22% low and 29% (27 cases). Over amorphous materials of all sorts, they were 1% high and 2% for 50 bond lengths, and 1% high and 13% for 53 coordination numbers. Between like materials the Tauc gap did no better than predicting no change. There were too few cases to judge dielectric constant κ. No formation energy or thermal conductivity was compared.", "properties": {"density": {"bar": "met", "least_change_taken_as_resolved": "10%"}, "Young's modulus": {"bar": "missed, with an error in a change of 20%, against a bar of 13% and 44% for predicting no change", "least_change_taken_as_resolved": "22%"}, "refractive index": {"bar": "missed, with an error in a change of 11%, against a bar of 3.5% and 22% for predicting no change", "least_change_taken_as_resolved": "13%"}, "mean bond length": {"bar": "missed, with an error in a change of 2.7% among films, against a bar of 2% and 22% for predicting no change", "least_change_taken_as_resolved": "4%"}, "mean coordination number": {"bar": "missed, with an error in a change of 13% (15% among films), against a bar of 10% and 69% for predicting no change", "least_change_taken_as_resolved": "17%"}}, "failed": {"Tauc gap, between like materials": "an error in a change of 29%, against a bar of 9% and 24% for predicting no change"}}, "atoms_in_the_cell": {"As": 20, "Ge": 33, "Se": 44}, "density_g_per_cm3": 4.498, "youngs_modulus_gpa": 21.089, "mean_coordination": 2.928, "mean_bond_length_angstrom": 2.442, "formation_energy_ev_per_atom": -0.092, "static_dielectric_constant": 13.927, "refractive_index": 3.083, "tauc_gap_ev": 1.188, "bulk_modulus_gpa": 15.589, "shear_modulus_gpa": 8.273, "electronic_dielectric_constant": 8.764, "hse06_gap_between_levels_at_gamma_ev": 1.428, "failures": [], "structure_from_the_learned_potential": {"cubic_cell_side_angstrom": 13.894, "positions_angstrom": {"As": [[12.714, 8.341, 6.042], [12.514, 0.291, 0.213], [3.68, 8.846, 11.236], [7.199, 7.514, 8.4], [6.523, 6.711, 6.151], [8.582, 3.508, 7.84], [9.353, 8.224, 7.532], [3.363, 10.277, 13.22], [1.256, 2.797, 1.667], [1.843, 10.121, 9.934], [4.449, 2.689, 13.89], [6.394, 1.147, 13.373], [3.921, 2.384, 9.251], [5.248, 10.4, 10.022], [8.154, 2.939, 13.364], [4.234, 1.549, 6.942], [1.395, 6.467, 3.728], [10.336, 13.75, 1.377], [13.058, 4.123, 12.376], [6.077, 0.163, 7.806]], "Ge": [[5.803, 7.64, 13.121], [6.403, 0.974, 1.986], [1.083, 8.491, 5.141], [11.799, 9.089, 3.891], [12.24, 11.207, 11.538], [10.205, 0.478, 8.779], [8.786, 9.826, 5.749], [12.775, 2.204, 7.138], [4.068, 6.839, 6.564], [7.528, 8.505, 2.189], [8.196, 5.424, 9.434], [0.082, 12.03, 4.571], [5.095, 4.491, 9.109], [6.188, 12.299, 4.632], [2.119, 4.739, 0.373], [9.933, 8.154, 13.549], [12.962, 2.691, 0.506], [9.757, 9.898, 9.248], [1.669, 3.201, 8.796], [1.126, 5.449, 7.703], [10.989, 0.499, 12.237], [6.482, 4.474, 7.091], [7.118, 9.837, 12.76], [10.136, 11.941, 6.241], [9.472, 2.154, 1.351], [13.144, 4.52, 6.299], [12.202, 10.565, 7.048], [1.098, 3.039, 11.214], [2.445, 1.258, 0.091], [11.701, 5.173, 9.079], [3.178, 7.965, 2.19], [3.012, 13.704, 3.198], [0.008, 10.239, 1.315]], "Se": [[12.63, 8.18, 1.903], [7.943, 6.729, 0.422], [11.193, 0.569, 6.402], [7.43, 0.026, 5.816], [12.047, 2.825, 9.39], [0.797, 11.253, 11.773], [7.387, 1.716, 9.083], [12.148, 13.469, 10.351], [10.968, 5.386, 6.837], [5.039, 9.361, 1.017], [12.153, 9.774, 9.439], [13.665, 6.342, 9.558], [3.996, 5.831, 1.281], [1.439, 10.329, 3.486], [8.756, 10.16, 0.742], [6.087, 11.792, 11.873], [0.745, 0.321, 3.878], [9.806, 2.506, 11.673], [2.835, 12.94, 0.964], [1.337, 0.769, 11.941], [9.36, 12.975, 13.193], [4.332, 1.77, 2.983], [3.836, 12.343, 4.963], [6.763, 12.544, 2.348], [3.457, 11.851, 9.369], [10.155, 5.971, 10.66], [3.725, 6.437, 8.918], [0.268, 5.954, 13.417], [8.919, 12.001, 8.555], [13.283, 5.055, 4.018], [6.429, 10.037, 5.356], [5.411, 3.126, 5.562], [0.927, 1.193, 7.758], [11.218, 3.67, 1.848], [7.896, 2.429, 3.114], [6.5, 4.852, 11.008], [2.976, 8.96, 6.506], [3.096, 5.319, 4.959], [8.764, 8.914, 11.217], [11.779, 11.533, 3.706], [1.719, 8.695, 0.232], [3.186, 4.056, 12.146], [9.524, 8.276, 3.964], [0.334, 11.834, 6.909]]}}, "structure_relaxed_by_dft": {"cubic_cell_side_angstrom": 13.96, "positions_angstrom": {"As": [[12.885, 8.54, 6.119], [12.53, 0.344, 0.161], [3.945, 8.721, 11.424], [7.16, 7.537, 8.451], [6.532, 6.729, 6.179], [8.66, 3.528, 7.876], [9.337, 8.225, 7.606], [3.444, 10.218, 13.261], [1.215, 2.851, 1.629], [1.68, 10.393, 9.641], [4.408, 2.656, 0.058], [6.393, 1.153, 13.439], [3.927, 2.399, 9.227], [5.304, 10.382, 10.152], [8.131, 2.986, 13.395], [4.253, 1.503, 6.948], [1.372, 6.544, 3.75], [10.402, 13.907, 1.425], [13.107, 4.144, 12.381], [6.16, 0.168, 7.836]], "Ge": [[5.695, 7.676, 13.151], [6.406, 1.006, 1.989], [1.146, 8.603, 5.118], [11.862, 9.142, 3.939], [12.299, 11.192, 11.65], [10.259, 0.367, 8.701], [8.913, 9.797, 5.743], [12.851, 2.251, 7.132], [4.072, 6.831, 6.603], [7.662, 8.301, 2.154], [8.214, 5.443, 9.485], [13.804, 12.096, 4.836], [5.145, 4.482, 9.111], [6.281, 12.383, 4.626], [2.064, 4.807, 0.316], [10.062, 8.319, 13.553], [12.992, 2.744, 0.464], [9.719, 9.904, 9.335], [1.686, 3.321, 8.752], [1.092, 5.626, 7.706], [10.942, 0.495, 12.268], [6.538, 4.464, 7.088], [7.094, 9.839, 12.92], [10.343, 11.925, 6.151], [9.505, 2.24, 1.309], [13.181, 4.592, 6.338], [12.525, 10.738, 7.225], [1.11, 3.108, 11.207], [2.365, 1.25, 0.075], [11.733, 5.223, 9.136], [3.231, 7.981, 2.246], [2.942, 13.749, 3.182], [0.005, 10.289, 1.411]], "Se": [[12.822, 8.148, 2.027], [8.313, 6.723, 0.349], [11.399, 0.524, 6.38], [7.511, 0.069, 5.828], [12.063, 2.863, 9.392], [0.788, 11.272, 11.728], [7.395, 1.746, 9.164], [12.088, 13.481, 10.39], [10.998, 5.488, 6.898], [5.094, 9.38, 1.154], [12.094, 9.726, 9.581], [13.701, 6.364, 9.65], [3.973, 5.865, 1.222], [1.413, 10.503, 3.578], [8.717, 10.2, 0.809], [6.15, 11.815, 11.963], [0.753, 0.317, 3.94], [9.769, 2.503, 11.677], [2.737, 12.986, 0.934], [1.308, 0.816, 11.942], [9.335, 13.077, 13.365], [4.293, 1.777, 2.922], [3.915, 12.407, 4.906], [6.869, 12.665, 2.345], [3.534, 11.91, 9.456], [10.16, 5.991, 10.728], [3.783, 6.434, 8.983], [0.203, 6.014, 13.416], [9.0, 12.008, 8.483], [13.319, 5.151, 4.042], [6.554, 10.095, 5.24], [5.384, 3.121, 5.583], [0.944, 1.271, 7.785], [11.246, 3.79, 1.763], [7.899, 2.506, 3.072], [6.524, 4.823, 11.048], [3.07, 8.992, 6.483], [3.077, 5.347, 4.976], [8.678, 8.89, 11.28], [11.633, 11.49, 3.534], [1.761, 8.728, 0.299], [3.202, 4.081, 12.21], [9.675, 8.154, 4.032], [0.664, 11.737, 7.847]]}}, "run_times": ["melt and quench on a learned NEP in LAMMPS, and an anneal on PET-MAD-S 1.6, 6 runs (97 to 103 atoms): 803 to 1,323 s each on 4 vCPUs (AMD EPYC, Intel Xeon).", "r²SCAN+rVV10 relaxation in VASP, 6 runs (97 to 103 atoms): 557 to 1,378 s each on 16 vCPUs (AMD EPYC, Intel Xeon).", "r²SCAN response to a field in VASP, 4 runs (97 to 103 atoms): 1,178 to 2,532 s each on 16 vCPUs (AMD EPYC, Intel Xeon).", "r²SCAN+rVV10 force constants in VASP, 4 runs (97 to 103 atoms): 598 to 1,073 s each on 16 vCPUs (AMD EPYC, Intel Xeon).", "r²SCAN+rVV10 elastic constants in VASP, 6 runs (97 to 103 atoms): 471 to 1,046 s each on 16 vCPUs (AMD EPYC, Intel Xeon).", "HSE06 levels in VASP, 4 runs (97 to 103 atoms): 141 to 247 s each on 16 vCPUs (AMD EPYC, Intel Xeon).", "r²SCAN optical spectrum in VASP, 4 runs (97 to 103 atoms): 384 to 885 s each on 16 vCPUs (AMD EPYC, Intel Xeon)."]}